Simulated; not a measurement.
{"formula": "Ag2(NH3)4SO4", "space_group": "P-42_1c", "property": "spin–orbit splittings at the band edges", "method": {"name": "r²SCAN with spin–orbit coupling", "program": "dft", "known_error": "In our tests on 11 semiconductors with no atom heavier than tellurium, r²SCAN's split-off energies were typically 5% under the measured ones (in Carrier and Wei, arXiv:cond-mat/0403409), while its gaps are usually too narrow, and its spin splittings have had only one test against measurement (Sakano et al., arXiv:1205.3005)."}, "notes": ["The bands, and so the gap, were made self-consistent with spin–orbit coupling, with no atom moved.", "The remaining notes are on the crystal's structure and ground state.", "r²SCAN+rVV10 puts Cu's and Ag's filled d levels too high, so such a compound's gap is typically 0.6 to 1.1 eV too narrow, and can close."], "values": {"r²SCAN_gap_without_the_coupling_eV": 3.16, "r²SCAN_gap_with_the_coupling_eV": 3.15, "valence_top_at": "Γ", "conduction_bottom_at": "Γ", "valence_spin_splitting_meV": 0, "valence_spin_splitting_coefficient_α_eV_Å": "under 0.05", "conduction_spin_splitting_meV": 0, "conduction_spin_splitting_coefficient_α_eV_Å": "under 0.05"}, "structure": {"cell": {"a": 8.359, "c": 6.253}, "sites": [["Ag", "4d", 0, 0.5, 0.0097], ["O", "8e", 0.0595, 0.1327, 0.1361], ["N", "8e", 0.1129, 0.7256, 0.4924], ["H", "8e", 0.0659, 0.7869, 0.3653], ["H", "8e", 0.1021, 0.7952, 0.626], ["H", "8e", 0.2322, 0.7072, 0.4645], ["S", "2a", 0, 0, 0]], "relaxed_in": "r²SCAN+rVV10", "starting_structure": "a measured one from the Crystallography Open Database"}, "ground_state": {"method": "r²SCAN+rVV10", "program": "dft", "energy_above_hull_meV_per_atom": 43, "magnetic_order": "none"}, "notes_on_the_results": {"notes": ["Without the coupling, neither edge is a threefold level that lies clear of the other bands, so no split-off energy is given.", "Spins at the valence edge: the band's two branches lie within 1 meV of each other. Near Γ they have no splitting that is linear in k, or one with a coefficient under 0.05 eV Å.", "Spins at the conduction edge: the band's two branches lie within 1 meV of each other. Near Γ they have no splitting that is linear in k, or one with a coefficient under 0.05 eV Å."]}, "run_times": {"this_property": ["r²SCAN single point (46 atoms, 24 k-points): 20 s on 4 vCPUs (AMD EPYC).", "r²SCAN single point (46 atoms, 96 k-points): 16 s on 16 vCPUs (AMD EPYC).", "r²SCAN single point with band energies (46 atoms, 24 k-points, bands at 58 k-points): 26 s on 16 vCPUs (AMD EPYC).", "r²SCAN single point with band energies (46 atoms, 24 k-points, bands at 5 k-points): 23 s on 4 vCPUs (AMD EPYC).", "r²SCAN+SOC single point with band energies (46 atoms, 24 k-points, with a search for the band edges over many further k-points): 1.9 min on 16 vCPUs (AMD EPYC).", "Together these used 44 vCPU-minutes."]}}